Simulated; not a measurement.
{"material": "amorphous Dy₂Si₂O₇ on 3C-SiC", "family": "amorphous insulators on silicon, germanium and other cubic channels", "design": {"channel": "3C-SiC", "host": "Dy", "guest": "Si", "share": 0.5, "nitrogen": 0}, "what": "one periodic stack of amorphous Dy₂Si₂O₇ and 3C-SiC(001), with two interfaces", "formula": "Dy16C60O76Si86", "method": "A stack is periodic, with two abrupt interfaces on 3C-SiC(001), and has no native oxide, interlayer, hydrogen or fixed charge. Both of the channel's faces end in Si. The insulator has just enough extra anions to take the electrons of the faces' cut bonds. The insulator was melted and quenched between the faces by the learned potential PET-MAD, with every mass set to 25 u, under restraints that keep the channel whole, its back bonds free of anions, the anions apart and the film unpolarised. Then r²SCAN relaxed it for up to about eight steps at one k-point, with the channel's inner planes held, and lined up the two sides by the potentials at their atoms. The insulator's edges are medians over 6 cells of the glass alone, which PET-MAD quenched and r²SCAN relaxed. They are from PBE0 with 1/ε∞ of exact exchange, in one snapshot of PET-MAD's zero-point and 300 K vibrations. The channel's edges are HSE06's at r²SCAN's lattice, with the valence edge raised as spin–orbit coupling raises r²SCAN's. The code is our DFT code, but for the channel's lattice and spin–orbit shift and the glass's ε∞, which are VASP's.", "check_against_measurements": {"summary": "This method failed its check, against internal photoemission from one group on 12 channels and photoemission from seven groups on silicon. Between channels, a change in the insulator's conduction edge over the channel's valence edge was 0.68 eV off (root mean square), where 0.5 was allowed and predicting no change gives 0.70. A change of insulator was 0.69 eV off for electrons, against 0.64, and 0.87 for holes, against 0.92. Without silica, both were about twice as far off as predicting no change. Against internal photoemission, the conduction edges of insulators other than silica lay 0.5 eV too low on silicon, on average, and 0.5 eV too high on germanium. Barriers for holes were 0.7 eV too high on average, and Al₂O₃'s and HfO₂'s on silicon 0.9 to 2.3 eV too high. Nine of the alloy channels weren't compared, SiGe among them. The channel's gap, which the barrier for electrons subtracts, is unchecked, as are the density, the permittivity and the bonds.", "properties": {}}, "known_limit": "Where our DFT code holds a lanthanide's 4f shell in the core, it uses pslibrary's PAW files with an added f projector. That projector was set by agreement with VASP, so a repeat in VASP isn't wholly independent.", "caveats": ["The potential feels no long-range field, and it sets where the ions near the interface end up, and so the interface's dipole. Melting eight pairs again in r²SCAN moved their mean barriers by up to 0.7 eV, and the standard errors leave that out.", "A stack has a gap if r²SCAN gives it over 0.3 eV at its one k-point. The others are averaged in, and the mean is unsound if they are the majority.", "The learned potential treated Dy as Y. DFT has Dy with its 4f shell in the core, so the edges leave out any 4f levels.", "By our own rule, a cell is partly crystallised if its cations' strongest Bragg peak is over half a perfect crystal's. Glassy ones have 0.15 to 0.4 of it, and some lie between.", "The hybrid's gaps of these glasses can miss those of real films by about 2 eV either way. Silica's is 9.9 eV against a measured 8.9 (Afanas'ev and Stesmans, 2000)."], "against_photoemission": "This very pair wasn't compared. In the check's SiO₂ on 3C-SiC, the insulator's conduction edge over the channel's valence edge is within 0.1 eV of one group's measured value, and the barrier for holes is 1.09 eV above what follows from that group's gap of the insulator. This design may miss by another amount.", "this_stack": {"electron_barrier_ev": 3.584, "hole_barrier_ev": 1.453, "r2scan_gap_at_one_k_point_ev": 2.365}, "mean_of_all_stacks": {"electron_barrier_ev": 3.267, "hole_barrier_ev": 1.771, "percent_with_a_gap": 100.0}, "partly_crystallised": false, "strongest_bragg_peak_of_the_cations": 0.3, "mean_atom_of_the_channel_faces": {"bonds_to_insulator_anions": 2.1, "bonds_to_insulator_cations": 0.0, "bonds_along_the_face": 0.0, "share_with_under_four_bonds": 0.0}, "largest_force_left_ev_angstrom": 0.097, "quench_ps": 14.1, "structure_from_learned_potential": {"lattice_angstrom": [[8.708, 4.354, 0.0], [-4.354, 8.708, 0.0], [0.0, 0.0, 30.582]], "sites_fractional": [["Si", 0.0329, 0.0112, 0.4311], ["Si", 0.3168, 0.105, 0.4247], ["Si", 0.1944, 0.395, 0.426], ["Si", 0.4891, 0.5004, 0.428], ["Si", 0.3852, 0.799, 0.4219], ["Si", 0.6665, 0.885, 0.4307], ["Si", 0.6043, 0.2023, 0.4266], ["Si", 0.9001, 0.2985, 0.4265], ["Si", 0.7853, 0.5965, 0.4256], ["Si", 0.0904, 0.6845, 0.4357], ["C", 0.2518, 0.2502, 0.3906], ["C", 0.3502, 0.9527, 0.3889], ["C", 0.4427, 0.6465, 0.3908], ["C", 0.5496, 0.3517, 0.3923], ["C", 0.6528, 0.0455, 0.3947], ["C", 0.739, 0.7502, 0.3926], ["C", 0.8461, 0.4486, 0.3919], ["C", 0.9552, 0.1476, 0.3932], ["C", 0.0474, 0.8476, 0.397], ["C", 0.143, 0.5485, 0.3934], ["Si", 0.1014, 0.1996, 0.3556], ["Si", 0.1956, 0.8986, 0.3565], ["Si", 0.293, 0.5978, 0.356], ["Si", 0.4007, 0.3014, 0.3557], ["Si", 0.5019, 0.9998, 0.3553], ["Si", 0.5946, 0.6982, 0.3554], ["Si", 0.6981, 0.3994, 0.3558], ["Si", 0.8034, 0.0961, 0.3575], ["Si", 0.8978, 0.802, 0.3586], ["Si", 0.9973, 0.5002, 0.3563], ["C", 0.15, 0.05, 0.3203], ["C", 0.45, 0.15, 0.3203], ["C", 0.35, 0.45, 0.3203], ["C", 0.65, 0.55, 0.3203], ["C", 0.55, 0.85, 0.3203], ["C", 0.85, 0.95, 0.3203], ["C", 0.75, 0.25, 0.3203], ["C", 0.05, 0.35, 0.3203], ["C", 0.95, 0.65, 0.3203], ["C", 0.25, 0.75, 0.3203], ["Si", 0.0, 0.0, 0.2847], ["Si", 0.3, 0.1, 0.2847], ["Si", 0.2, 0.4, 0.2847], ["Si", 0.5, 0.5, 0.2847], ["Si", 0.4, 0.8, 0.2847], ["Si", 0.7, 0.9, 0.2847], ["Si", 0.6, 0.2, 0.2847], ["Si", 0.9, 0.3, 0.2847], ["Si", 0.8, 0.6, 0.2847], ["Si", 0.1, 0.7, 0.2847], ["C", 0.25, 0.25, 0.2492], ["C", 0.35, 0.95, 0.2492], ["C", 0.45, 0.65, 0.2492], ["C", 0.55, 0.35, 0.2492], ["C", 0.65, 0.05, 0.2492], ["C", 0.75, 0.75, 0.2492], ["C", 0.85, 0.45, 0.2492], ["C", 0.95, 0.15, 0.2492], ["C", 0.05, 0.85, 0.2492], ["C", 0.15, 0.55, 0.2492], ["Si", 0.1, 0.2, 0.2136], ["Si", 0.2, 0.9, 0.2136], ["Si", 0.3, 0.6, 0.2136], ["Si", 0.4, 0.3, 0.2136], ["Si", 0.5, 1.0, 0.2136], ["Si", 0.6, 0.7, 0.2136], ["Si", 0.7, 0.4, 0.2136], ["Si", 0.8, 0.1, 0.2136], ["Si", 0.9, 0.8, 0.2136], ["Si", 1.0, 0.5, 0.2136], ["C", 0.15, 0.05, 0.178], ["C", 0.45, 0.15, 0.178], ["C", 0.35, 0.45, 0.178], ["C", 0.65, 0.55, 0.178], ["C", 0.55, 0.85, 0.178], ["C", 0.85, 0.95, 0.178], ["C", 0.75, 0.25, 0.178], ["C", 0.05, 0.35, 0.178], ["C", 0.95, 0.65, 0.178], ["C", 0.25, 0.75, 0.178], ["Si", 0.0, 0.0, 0.1424], ["Si", 0.3, 0.1, 0.1424], ["Si", 0.2, 0.4, 0.1424], ["Si", 0.5, 0.5, 0.1424], ["Si", 0.4, 0.8, 0.1424], ["Si", 0.7, 0.9, 0.1424], ["Si", 0.6, 0.2, 0.1424], ["Si", 0.9, 0.3, 0.1424], ["Si", 0.8, 0.6, 0.1424], ["Si", 0.1, 0.7, 0.1424], ["C", 0.25, 0.25, 0.1068], ["C", 0.35, 0.95, 0.1068], ["C", 0.45, 0.65, 0.1068], ["C", 0.55, 0.35, 0.1068], ["C", 0.65, 0.05, 0.1068], ["C", 0.75, 0.75, 0.1068], ["C", 0.85, 0.45, 0.1068], ["C", 0.95, 0.15, 0.1068], ["C", 0.05, 0.85, 0.1068], ["C", 0.15, 0.55, 0.1068], ["Si", 0.0973, 0.2005, 0.0722], ["Si", 0.1956, 0.8999, 0.0707], ["Si", 0.3054, 0.599, 0.0707], ["Si", 0.4029, 0.2997, 0.0721], ["Si", 0.4988, 0.9979, 0.0729], ["Si", 0.5963, 0.6968, 0.0706], ["Si", 0.6984, 0.4001, 0.0721], ["Si", 0.8006, 0.1009, 0.0731], ["Si", 0.9033, 0.802, 0.071], ["Si", 0.0007, 0.5029, 0.0725], ["C", 0.1395, 0.0515, 0.0336], ["C", 0.4499, 0.1465, 0.0382], ["C", 0.3599, 0.447, 0.0337], ["C", 0.6478, 0.5465, 0.0339], ["C", 0.5444, 0.849, 0.0356], ["C", 0.8493, 0.9545, 0.0363], ["C", 0.7506, 0.2488, 0.038], ["C", 0.0503, 0.353, 0.0383], ["C", 0.9547, 0.6529, 0.0346], ["C", 0.2522, 0.7495, 0.0361], ["Si", 0.9774, 0.0327, 0.9974], ["Si", 0.2954, 0.1106, 0.0039], ["Si", 0.2036, 0.3913, 0.0041], ["Si", 0.5169, 0.4651, 0.9948], ["Si", 0.3864, 0.8272, 0.9998], ["Si", 0.6993, 0.8948, 0.0049], ["Si", 0.6058, 0.1799, 0.0047], ["Si", 0.8955, 0.3183, 0.0047], ["Si", 0.8004, 0.6038, 0.0022], ["Si", 0.1162, 0.6748, 0.0004], ["Dy", 0.275, 0.959, 0.6794], ["O", 0.9172, 0.6495, 0.4544], ["O", 0.5665, 0.0559, 0.7571], ["O", 0.1824, 0.059, 0.4526], ["O", 0.0648, 0.7218, 0.8252], ["Dy", 0.4003, 0.3149, 0.6824], ["O", 0.7637, 0.9156, 0.721], ["O", 0.1574, 0.5276, 0.9776], ["O", 0.1511, 0.941, 0.89], ["Si", 0.3099, 0.1642, 0.5866], ["O", 0.4653, 0.3805, 0.7505], ["O", 0.2137, 0.463, 0.7172], ["O", 0.5058, 0.5345, 0.5857], ["O", 0.5644, 0.2593, 0.819], ["Si", 0.2666, 0.6532, 0.5106], ["O", 0.9483, 0.9543, 0.9507], ["O", 0.7351, 0.591, 0.6328], ["O", 0.1423, 0.1785, 0.5941], ["O", 0.4688, 0.8131, 0.5734], ["O", 0.7302, 0.8706, 0.4806], ["O", 0.2777, 0.1599, 0.7204], ["O", 0.2498, 0.7607, 0.4505], ["O", 0.5606, 0.3112, 0.9766], ["Si", 0.3539, 0.5362, 0.8322], ["O", 0.9975, 0.4474, 0.7809], ["O", 0.9418, 0.1858, 0.9761], ["O", 0.8873, 0.1628, 0.6128], ["O", 0.1211, 0.7753, 0.9597], ["Si", 0.5994, 0.4993, 0.6311], ["Dy", 0.7509, 0.9181, 0.895], ["Si", 0.0132, 0.2716, 0.6125], ["Si", 0.5689, 0.3981, 0.7909], ["O", 0.2447, 0.5446, 0.5545], ["Dy", 0.091, 0.956, 0.8187], ["O", 0.9345, 0.7556, 0.8979], ["Si", 0.6002, 0.9115, 0.7326], ["O", 0.2869, 0.3886, 0.8378], ["O", 0.9033, 0.1226, 0.7487], ["Dy", 0.078, 0.2739, 0.7313], ["O", 0.4592, 0.1521, 0.4518], ["Dy", 0.372, 0.1614, 0.7878], ["O", 0.5754, 0.7802, 0.7667], ["Dy", 0.6024, 0.6932, 0.5315], ["O", 0.3065, 0.6393, 0.7929], ["O", 0.0289, 0.002, 0.6818], ["Dy", 0.7432, 0.1208, 0.8057], ["O", 0.0468, 0.3449, 0.4522], ["Dy", 0.9585, 0.5912, 0.5416], ["O", 0.2312, 0.7354, 0.7015], ["Dy", 0.1423, 0.5615, 0.6561], ["Si", 0.9771, 0.6365, 0.8599], ["O", 0.8908, 0.8398, 0.5455], ["O", 0.4829, 0.8721, 0.6968], ["O", 0.4243, 0.6259, 0.4992], ["O", 0.8283, 0.8402, 0.643], ["Dy", 0.0824, 0.3083, 0.8547], ["Si", 0.9223, 0.975, 0.7228], ["O", 0.5147, 0.8457, 0.4515], ["Si", 0.4726, 0.6595, 0.9169], ["O", 0.7514, 0.2519, 0.4526], ["O", 0.3793, 0.2967, 0.5611], ["Dy", 0.4753, 0.8234, 0.8286], ["Si", 0.8365, 0.9578, 0.5119], ["O", 0.3449, 0.9758, 0.9776], ["O", 0.1247, 0.6001, 0.4861], ["O", 0.6132, 0.9851, 0.8482], ["O", 0.7482, 0.7526, 0.978], ["O", 0.1405, 0.1791, 0.8012], ["O", 0.2981, 0.4279, 0.6277], ["Si", 0.0522, 0.8586, 0.9201], ["O", 0.9652, 0.3824, 0.5756], ["O", 0.5209, 0.5264, 0.8221], ["O", 0.2242, 0.7963, 0.5345], ["O", 0.8589, 0.3081, 0.8368], ["O", 0.6398, 0.5522, 0.4526], ["O", 0.9894, 0.6579, 0.6103], ["O", 0.3608, 0.6308, 0.878], ["O", 0.399, 0.7385, 0.957], ["O", 0.509, 0.5278, 0.6744], ["Si", 0.3581, 0.4521, 0.5793], ["O", 0.8484, 0.4585, 0.9776], ["Dy", 0.7522, 0.2902, 0.5663], ["O", 0.95, 0.004, 0.4762], ["O", 0.049, 0.5081, 0.8823], ["Si", 0.3191, 0.8785, 0.5701], ["O", 0.5891, 0.7516, 0.8952], ["O", 0.318, 0.9573, 0.809], ["O", 0.2484, 0.2507, 0.9767], ["O", 0.9441, 0.6305, 0.6922], ["Dy", 0.085, 0.6538, 0.7543], ["Si", 0.8512, 0.445, 0.8068], ["O", 0.8345, 0.5852, 0.836], ["O", 0.6258, 0.3371, 0.6267], ["O", 0.5188, 0.5268, 0.9455], ["Dy", 0.4224, 0.6497, 0.7266], ["O", 0.3311, 0.0378, 0.5538], ["O", 0.0425, 0.3398, 0.6597], ["O", 0.6556, 0.0368, 0.9759], ["O", 0.7703, 0.0871, 0.5356], ["O", 0.89, 0.0161, 0.851], ["O", 0.3711, 0.1368, 0.6352], ["Dy", 0.977, 0.9495, 0.6085], ["O", 0.3433, 0.4361, 0.4503], ["Si", 0.8667, 0.6827, 0.6475], ["O", 0.2175, 0.8844, 0.6137], ["O", 0.7232, 0.4309, 0.7734], ["O", 0.0071, 0.8719, 0.7554], ["O", 0.7529, 0.5214, 0.5393]]}, "structure_after_r2scan": {"lattice_angstrom": [[8.708, 4.354, 0.0], [-4.354, 8.708, 0.0], [0.0, 0.0, 30.582]], "sites_fractional": [["Si", 0.0331, 0.011, 0.4293], ["Si", 0.3164, 0.1056, 0.4236], ["Si", 0.1918, 0.393, 0.4246], ["Si", 0.4847, 0.5141, 0.4341], ["Si", 0.3899, 0.8028, 0.42], ["Si", 0.6721, 0.8867, 0.4296], ["Si", 0.6037, 0.2046, 0.4257], ["Si", 0.8995, 0.2979, 0.4253], ["Si", 0.7929, 0.5981, 0.4238], ["Si", 0.0945, 0.6839, 0.4338], ["C", 0.2509, 0.2493, 0.3895], ["C", 0.3507, 0.9544, 0.3879], ["C", 0.4447, 0.6483, 0.3906], ["C", 0.5486, 0.3572, 0.3938], ["C", 0.6541, 0.0468, 0.3939], ["C", 0.7428, 0.7515, 0.3916], ["C", 0.8482, 0.4485, 0.3908], ["C", 0.9553, 0.1475, 0.3921], ["C", 0.0504, 0.8478, 0.3959], ["C", 0.1445, 0.548, 0.3922], ["Si", 0.1014, 0.1994, 0.3553], ["Si", 0.1967, 0.8994, 0.3561], ["Si", 0.2954, 0.5977, 0.3562], ["Si", 0.402, 0.3036, 0.3566], ["Si", 0.5031, 0.0005, 0.3552], ["Si", 0.596, 0.6981, 0.3556], ["Si", 0.6966, 0.4003, 0.3566], ["Si", 0.8035, 0.097, 0.3572], ["Si", 0.8997, 0.8024, 0.3581], ["Si", 0.9984, 0.5001, 0.3559], ["C", 0.15, 0.05, 0.3203], ["C", 0.45, 0.15, 0.3203], ["C", 0.35, 0.45, 0.3203], ["C", 0.65, 0.55, 0.3203], ["C", 0.55, 0.85, 0.3203], ["C", 0.85, 0.95, 0.3203], ["C", 0.75, 0.25, 0.3203], ["C", 0.05, 0.35, 0.3203], ["C", 0.95, 0.65, 0.3203], ["C", 0.25, 0.75, 0.3203], ["Si", 0.0, 0.0, 0.2847], ["Si", 0.3, 0.1, 0.2847], ["Si", 0.2, 0.4, 0.2847], ["Si", 0.5, 0.5, 0.2847], ["Si", 0.4, 0.8, 0.2847], ["Si", 0.7, 0.9, 0.2847], ["Si", 0.6, 0.2, 0.2847], ["Si", 0.9, 0.3, 0.2847], ["Si", 0.8, 0.6, 0.2847], ["Si", 0.1, 0.7, 0.2847], ["C", 0.25, 0.25, 0.2492], ["C", 0.35, 0.95, 0.2492], ["C", 0.45, 0.65, 0.2492], ["C", 0.55, 0.35, 0.2492], ["C", 0.65, 0.05, 0.2492], ["C", 0.75, 0.75, 0.2492], ["C", 0.85, 0.45, 0.2492], ["C", 0.95, 0.15, 0.2492], ["C", 0.05, 0.85, 0.2492], ["C", 0.15, 0.55, 0.2492], ["Si", 0.1, 0.2, 0.2136], ["Si", 0.2, 0.9, 0.2136], ["Si", 0.3, 0.6, 0.2136], ["Si", 0.4, 0.3, 0.2136], ["Si", 0.5, 1.0, 0.2136], ["Si", 0.6, 0.7, 0.2136], ["Si", 0.7, 0.4, 0.2136], ["Si", 0.8, 0.1, 0.2136], ["Si", 0.9, 0.8, 0.2136], ["Si", 1.0, 0.5, 0.2136], ["C", 0.15, 0.05, 0.178], ["C", 0.45, 0.15, 0.178], ["C", 0.35, 0.45, 0.178], ["C", 0.65, 0.55, 0.178], ["C", 0.55, 0.85, 0.178], ["C", 0.85, 0.95, 0.178], ["C", 0.75, 0.25, 0.178], ["C", 0.05, 0.35, 0.178], ["C", 0.95, 0.65, 0.178], ["C", 0.25, 0.75, 0.178], ["Si", 0.0, 0.0, 0.1424], ["Si", 0.3, 0.1, 0.1424], ["Si", 0.2, 0.4, 0.1424], ["Si", 0.5, 0.5, 0.1424], ["Si", 0.4, 0.8, 0.1424], ["Si", 0.7, 0.9, 0.1424], ["Si", 0.6, 0.2, 0.1424], ["Si", 0.9, 0.3, 0.1424], ["Si", 0.8, 0.6, 0.1424], ["Si", 0.1, 0.7, 0.1424], ["C", 0.25, 0.25, 0.1068], ["C", 0.35, 0.95, 0.1068], ["C", 0.45, 0.65, 0.1068], ["C", 0.55, 0.35, 0.1068], ["C", 0.65, 0.05, 0.1068], ["C", 0.75, 0.75, 0.1068], ["C", 0.85, 0.45, 0.1068], ["C", 0.95, 0.15, 0.1068], ["C", 0.05, 0.85, 0.1068], ["C", 0.15, 0.55, 0.1068], ["Si", 0.097, 0.2006, 0.0719], ["Si", 0.1965, 0.8996, 0.0701], ["Si", 0.3057, 0.5993, 0.0701], ["Si", 0.4036, 0.2999, 0.0716], ["Si", 0.4989, 0.998, 0.0723], ["Si", 0.5967, 0.6974, 0.0701], ["Si", 0.6986, 0.4001, 0.0717], ["Si", 0.8007, 0.101, 0.0725], ["Si", 0.9036, 0.8022, 0.0704], ["Si", 0.0012, 0.5028, 0.0719], ["C", 0.1401, 0.0524, 0.0335], ["C", 0.4506, 0.147, 0.0375], ["C", 0.3608, 0.4473, 0.0332], ["C", 0.6493, 0.5471, 0.0336], ["C", 0.5452, 0.8496, 0.0347], ["C", 0.8504, 0.9546, 0.0353], ["C", 0.7503, 0.2493, 0.0373], ["C", 0.0505, 0.3527, 0.0378], ["C", 0.9561, 0.653, 0.0338], ["C", 0.2538, 0.7494, 0.0346], ["Si", 0.9802, 0.0334, 0.9969], ["Si", 0.2954, 0.1111, 0.0034], ["Si", 0.2044, 0.391, 0.0035], ["Si", 0.5193, 0.4669, 0.9943], ["Si", 0.3886, 0.8281, 0.998], ["Si", 0.7001, 0.8958, 0.0035], ["Si", 0.6058, 0.1817, 0.0034], ["Si", 0.8957, 0.318, 0.0039], ["Si", 0.8016, 0.6038, 0.0014], ["Si", 0.1176, 0.6743, 0.999], ["Dy", 0.3049, 0.9609, 0.6771], ["O", 0.926, 0.6511, 0.4519], ["O", 0.593, 0.0603, 0.7534], ["O", 0.182, 0.058, 0.4509], ["O", 0.0928, 0.7281, 0.8225], ["Dy", 0.4269, 0.319, 0.6796], ["O", 0.7929, 0.9202, 0.7188], ["O", 0.1583, 0.5258, 0.9765], ["O", 0.1683, 0.9445, 0.8893], ["Si", 0.3404, 0.1597, 0.5836], ["O", 0.4967, 0.3924, 0.7462], ["O", 0.2493, 0.4642, 0.713], ["O", 0.537, 0.528, 0.5802], ["O", 0.594, 0.2646, 0.8144], ["Si", 0.2847, 0.6477, 0.5043], ["O", 0.9614, 0.9565, 0.949], ["O", 0.7703, 0.5807, 0.6283], ["O", 0.1728, 0.1773, 0.5884], ["O", 0.4981, 0.7984, 0.5664], ["O", 0.7354, 0.8674, 0.4798], ["O", 0.3072, 0.163, 0.7185], ["O", 0.2561, 0.7581, 0.4488], ["O", 0.5602, 0.3129, 0.975], ["Si", 0.3806, 0.5395, 0.8292], ["O", 0.0268, 0.4548, 0.7754], ["O", 0.9409, 0.1852, 0.9752], ["O", 0.921, 0.1585, 0.609], ["O", 0.127, 0.768, 0.9566], ["Si", 0.6274, 0.499, 0.6273], ["Dy", 0.769, 0.926, 0.8931], ["Si", 0.0466, 0.2688, 0.6095], ["Si", 0.5984, 0.405, 0.7872], ["O", 0.2802, 0.5372, 0.5471], ["Dy", 0.1165, 0.9612, 0.8177], ["O", 0.9504, 0.7634, 0.8932], ["Si", 0.6281, 0.915, 0.7297], ["O", 0.3134, 0.3916, 0.8341], ["O", 0.9336, 0.1281, 0.7449], ["Dy", 0.1094, 0.2795, 0.7293], ["O", 0.4588, 0.1518, 0.45], ["Dy", 0.3998, 0.1626, 0.7859], ["O", 0.6015, 0.7839, 0.7636], ["Dy", 0.6282, 0.6783, 0.5241], ["O", 0.3334, 0.6407, 0.7894], ["O", 0.056, 0.9976, 0.6781], ["Dy", 0.7713, 0.1245, 0.802], ["O", 0.0452, 0.3448, 0.4506], ["Dy", 0.9789, 0.5879, 0.5411], ["O", 0.2618, 0.7371, 0.6987], ["Dy", 0.1754, 0.5656, 0.6536], ["Si", 0.0005, 0.6444, 0.8565], ["O", 0.9069, 0.8369, 0.543], ["O", 0.5133, 0.8755, 0.693], ["O", 0.4427, 0.6114, 0.4865], ["O", 0.8503, 0.8353, 0.6405], ["Dy", 0.1098, 0.3123, 0.8533], ["Si", 0.952, 0.9788, 0.7204], ["O", 0.5196, 0.8487, 0.4493], ["Si", 0.4896, 0.6664, 0.9157], ["O", 0.7523, 0.2517, 0.451], ["O", 0.4098, 0.2912, 0.5574], ["Dy", 0.5016, 0.8233, 0.8259], ["Si", 0.8433, 0.9547, 0.5113], ["O", 0.3425, 0.977, 0.9766], ["O", 0.1334, 0.5997, 0.4845], ["O", 0.6378, 0.9875, 0.8435], ["O", 0.7512, 0.7531, 0.9769], ["O", 0.1682, 0.1833, 0.7992], ["O", 0.3255, 0.4285, 0.6231], ["Si", 0.0666, 0.8624, 0.9187], ["O", 0.9936, 0.3819, 0.5738], ["O", 0.548, 0.5315, 0.8188], ["O", 0.2569, 0.7909, 0.5303], ["O", 0.8912, 0.3129, 0.8313], ["O", 0.6527, 0.5573, 0.452], ["O", 0.02, 0.6636, 0.6081], ["O", 0.3849, 0.6347, 0.8746], ["O", 0.4095, 0.7512, 0.9527], ["O", 0.5334, 0.5366, 0.6686], ["Si", 0.3881, 0.447, 0.5751], ["O", 0.8488, 0.4583, 0.9766], ["Dy", 0.7788, 0.2848, 0.566], ["O", 0.9478, 0.0055, 0.4737], ["O", 0.0719, 0.5145, 0.8782], ["Si", 0.3511, 0.8708, 0.5669], ["O", 0.6085, 0.7565, 0.8936], ["O", 0.3437, 0.9587, 0.8063], ["O", 0.2486, 0.2507, 0.9759], ["O", 0.9753, 0.6288, 0.6895], ["Dy", 0.1158, 0.6605, 0.7519], ["Si", 0.8818, 0.4509, 0.8019], ["O", 0.8625, 0.592, 0.8303], ["O", 0.6481, 0.3351, 0.6247], ["O", 0.5279, 0.5342, 0.9454], ["Dy", 0.4526, 0.65, 0.7239], ["O", 0.3667, 0.0311, 0.5518], ["O", 0.079, 0.3363, 0.6565], ["O", 0.6567, 0.0386, 0.9745], ["O", 0.7773, 0.0842, 0.5347], ["O", 0.912, 0.0214, 0.8486], ["O", 0.3964, 0.1372, 0.6329], ["Dy", 0.0037, 0.9419, 0.6068], ["O", 0.3363, 0.4307, 0.4493], ["Si", 0.8951, 0.6796, 0.6455], ["O", 0.2516, 0.8768, 0.6108], ["O", 0.7521, 0.4374, 0.7691], ["O", 0.0386, 0.8782, 0.7531], ["O", 0.7776, 0.5116, 0.5351]]}, "definitions": "The barrier for holes is the channel's valence edge less the insulator's, and that for electrons is the insulator's conduction edge less the channel's. By our own rule, the glass's valence edge passes over one filled level for every 20 anions, which in oxides usually puts it 0.2 to 0.7 eV under the highest, and with nitrogen can put it further. Its conduction edge passes over up to as many empty levels that are spread over fewer than ten atoms.", "run_times": ["r²SCAN and HSE06 on the channel's crystal in our DFT code (8 atoms): 9 s on 16 vCPUs (AMD EPYC).", "melt, quench and vibrations of the glass with PET-MAD, 6 runs (110 atoms): 1,764 to 3,794 s each on 4 vCPUs (AMD EPYC).", "r²SCAN relaxation of the glass in our DFT code, 6 runs (110 atoms): 126 to 556 s each on 16 vCPUs (AMD EPYC, Intel Xeon).", "levels of the glass in our DFT code, once with HSE06 and twice with dielectric-dependent PBE0, 6 runs (110 atoms): 210 to 660 s each on 16 vCPUs (AMD EPYC, Intel Xeon).", "melt and quench of the insulator on the channel with PET-MAD, 10 runs (238 atoms): 694 to 1,422 s each on 16 vCPUs (AMD EPYC, Intel Xeon).", "r²SCAN relaxation of the stack in our DFT code, 10 runs (238 atoms): 95 to 222 s each on 16 vCPUs (AMD EPYC, Intel Xeon)."]}